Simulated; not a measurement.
{"formula": "YAuZn", "space_group": "P-62m", "property": "orbital make-up of the electronic states", "method": {"name": "r²SCAN, with Löwdin's projections of the states", "program": "our DFT code", "known_error": "In our tests on 61 crystals, our DFT code and VASP agreed within 0.05 eV on a centre and 1 point on a share nine times in ten, but another choice of orbitals often changes a share by 10 to 60% of itself, and typically moves a centre by 0.1 eV, or by 0.3 for an early metal's d and 0.7 for a metal's p."}, "notes": ["Our DFT code projects the states on free atoms' orbitals, made orthogonal by Löwdin's method, and our own script averages over energy, so counts and shares are approximate.", "A shell's centre is the mean energy of the middle 80% of its filled states, over all its element's atoms, and its marks are the means around their 10% and 90% points. Its count includes its share of the bonds, so a formally empty shell has one too.", "In our tests against measurement (in arXiv:1505.05245 and arXiv:2007.11150), r²SCAN put the d states of Zn and Cd 1.6 to 3.2 eV too high.", "Energies are from the Fermi level, and states are counted down to −12 eV, or −17 for Y 4d and Zn 3d. A shell may have gaps between its marks, so its centre is a mean and needn't be a level. Weight in a distant band can pull a mark far out, and the centre too.", "Densities of states are of both spins, and are converged to about 5%, except beside narrow peaks and in dips. Those at the Fermi level are averaged over about 0.1 eV, so beside a steep edge they take in its tail.", "The d shell of Y is wide enough to take in part of the neighbours' states, so its weight in the filled states and at the Fermi level can be too high.", "These states are calculated without spin–orbit coupling, which would split Au 5d."], "caution": "Some of these results are doubtful; see the notes after them.", "values": {"filled_shells": {"Y 4d": {"electrons_per_atom": 2.4, "centre_eV": -2.45, "lower_mark_eV": -6.1, "upper_mark_eV": -0.2}, "Au 5d": {"electrons_per_atom": 9.6, "centre_eV": -5.24, "lower_mark_eV": -6.2, "upper_mark_eV": -4.5}, "Zn 3d": {"electrons_per_atom": 10.0, "centre_eV": -7.33, "lower_mark_eV": -7.5, "upper_mark_eV": -6.8}}, "states_at_the_fermi_level_per_eV_per_atom": 0.63, "mean_states_per_eV_per_atom_in_ranges_from_the_fermi_level": {"−1.5 to 0 eV": 0.48, "−0.3 to 0 eV": 0.6, "0 to 0.3 eV": 0.72, "0 to 1.5 eV": 0.46}, "shares_at_the_fermi_level_percent": {"Y 4d": 56, "Au 5d": 3, "the rest": 40}, "states_at_the_fermi_level_per_eV_per_atom_of_its_element": {"Y 4d": 1.06, "Au 5d": 0.064, "Zn 3d": 0.007}}, "structure": {"cell": {"a": 7.413, "c": 3.886}, "sites": [["Y", "3f", 0.4048, 0, 0], ["Au", "1a", 0, 0, 0], ["Au", "2d", "1/3", "2/3", 0.5], ["Zn", "3g", 0.747, 0, 0.5]], "relaxed_in": "r²SCAN", "starting_structure": "a calculated one from the Open Quantum Materials Database"}, "ground_state": {"method": "r²SCAN", "program": "our DFT code", "energy_above_hull_meV_per_atom": 8, "magnetic_order": "none"}, "notes_on_the_results": {"notes": ["Within 1.5 eV of the Fermi level the density of states, per eV and atom and averaged over about 0.1 eV, is highest (0.80) at +0.15 eV. It stays above half of that from −0.72 to +0.72 eV. Within 1.5 eV of the Fermi level it is lowest (0.26) at the lower end of that range.", "The rest of the states lies in shells that aren't named, such as most elements' outer s, or in no orbital, as between the atoms. At the Fermi level it is so large that the named shells are a poor description. Most metals' empty p shells aren't projected on, so their neighbours' counts and shares take in part of that weight.", "The remaining notes are on the crystal's structure and ground state.", "The crystal lies 8 meV per atom above another structure of this formula, one built by analogy with a form of CeAuZn, in space group Pnma."]}, "run_times": {"this_property": ["Our DFT code, r²SCAN single point with density of states (9 atoms, 324 k-points, 1,700-point k-mesh for the density of states): 25 s on 16 vCPUs (AMD EPYC)."]}}